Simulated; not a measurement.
{"formula": "CsTl2ScCl6", "space_group": "R-3", "property": "refractive index and optical absorption", "method": {"name": "r²SCAN+rVV10 by independent particles, moved to HSE06's gap, without excitons, local fields, phonons or spin–orbit coupling", "program": "dft", "known_error": "In our tests on 54 crystals with direct gaps over 1.2 eV, it missed the refractive index measured below the gap by 3% on average, while Abbe numbers were about a quarter too high, and absorption near the edge was often only half the measured."}, "notes": ["If p, d or f levels of Tl form a band edge, spin–orbit coupling mixes them, which can brighten a weak or forbidden transition, though not one that parity forbids.", "The onsets share the error of HSE06's gap. In our tests on ten halides of Tl or Pb, HSE06 without spin–orbit coupling missed the measured gap by 0.3 eV on average, either way.", "In our tests on five halides of Tl or Pb, HSE06's gap with the coupling was 0.4 to 1.0 eV narrower than the measured one.", "Coordinates of k are in the reciprocal axes of the conventional cell.", "The remaining notes are on the crystal's structure and ground state.", "The gap of a halide in r²SCAN+rVV10 is typically 25 to 35% too narrow, by our tests.", "With spin–orbit coupling a gap in r²SCAN+rVV10 is usually too narrow, so it needn't be nearer the real one than the gap without."], "caution": "Some of these results are doubtful; see the notes after them.", "structure": {"cell": {"a": 8.195, "c": 16.807}, "sites": [["Cs", "3a", 0, 0, 0], ["Tl", "6c", 0, 0, 0.2685], ["Sc", "3b", 0, 0, 0.5], ["Cl", "18f", 0.0153, 0.2537, 0.5866]], "relaxed_in": "r²SCAN+rVV10", "starting_structure": "a calculated one from the Alexandria database"}, "values": {"refractive_index_at_long_wavelengths": 1.81, "electronic_permittivity": 3.29, "refractive_index_at_589_nm": 1.86, "birefringence_at_long_wavelengths": 0.003, "birefringence_at_589_nm": 0.003, "abbe_number": 27, "onset_of_direct_absorption_at_1_per_μm_eV": 4.97, "onset_above_band_gap_eV": 0.02, "onset_of_direct_absorption_at_10_per_μm_eV": 5.09, "direct_absorption_at_589_nm_per_μm": 0, "efficiency_of_an_ideal_solar_cell_0.5_μm_thick_by_direct_absorption_percent": 0.0}, "ground_state": {"method": "r²SCAN+rVV10", "program": "dft", "energy_above_hull_meV_per_atom": 59, "magnetic_order": "none"}, "notes_on_the_results": {"notes": ["Every transition is moved up by 0.85 eV, which makes the least direct gap 4.96 eV, as in HSE06. That is also its band gap.", "The transition across r²SCAN+rVV10's least direct gap, at the zone-boundary point k = (0, 0, 1.5), is forbidden or nearly so: its Kane energy 2|p|²/m is under 0.01 eV. The first transition at that point whose mean Kane energy is 1 eV or more lies 0.38 eV higher.", "The polarisations' onsets lie close together: their spread, from where one reaches 1 per μm to where all do, is 0.06 eV.", "Up to 12 eV, the mean ε₂, smoothed by 0.1 eV, has peaks of 4.0 at 6.3 eV, 5.8 at 7.3 eV and 2.5 at 10.7 eV.", "Spin–orbit coupling, which is left out, narrows the least direct gap by 0.22 eV, and may move the onsets by as much.", "The remaining notes are on the crystal's structure and ground state.", "The crystal's relaxation moved far from the starting structure.", "The crystal's relaxation began in space group R3 with 10 atoms in the primitive cell, and ended within 0.03 Å of the higher symmetry of space group R-3."]}, "run_times": {"this_property": ["HSE06 single point with band energies (10 atoms, 3×3×3 k-mesh, bands at 3 k-points): 19 s on 16 vCPUs (Intel Xeon).", "r²SCAN+rVV10 single point with independent-particle optics (10 atoms, 4×4×4 k-mesh, 106 bands, k·p interpolation between the k-points): 86 s on 4 vCPUs (Intel Xeon).", "r²SCAN+rVV10 single point with independent-particle optics (10 atoms, 4×4×4 k-mesh, 1 k-point for the optics, 32 empty bands): 55 s on 4 vCPUs (Intel Xeon).", "Together these used 14 vCPU-minutes."]}}